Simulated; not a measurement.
{"formula": "GdPd3", "space_group": "Pm-3m", "property": "relaxed structure and ground state", "method": {"name": "PBE", "program": "dft", "in_general": "The crystal is relaxed with density functional theory in a plane-wave PAW code, using PBE, a GGA functional, with spin. DFT starts from a learned potential's guess (PET-MAD or PET-OMat) where that lies near the starting structure, and from the starting structure too where the guess goes far. A few collinear magnetic orders are tried wherever a moment survives, and the relaxation keeps the starting symmetry unless such an order lowers it. All this is at 0 K, for perfectly ordered crystals, without zero-point energy, spin–orbit coupling, a Hubbard U or long-range dispersion forces."}, "caution": "Some of these results are doubtful; see the notes after them.", "values": {"volume_Å3_per_atom": 17.86, "density_g_per_cm3": 11.08, "formation_energy_eV_per_atom": -0.842, "band_gap_eV": 0.0, "magnetic_order": "antiferromagnetic", "net_spin_moment_μB_per_formula_unit": 0.0, "largest_atomic_spin_moment_μB": 6.94}, "structure": {"cell": {"a": 4.149}, "sites": [["Gd", "1a", 0, 0, 0], ["Pd", "3c", 0, 0.5, 0.5]], "relaxed_in": "PBE", "starting_structure": "a measured one from the Crystallography Open Database", "before_relaxation": {"space_group": "Pm-3m", "cell": {"a": 4.08}, "sites": [["Gd", "1a", 0, 0, 0], ["Pd", "3c", 0, 0.5, 0.5]]}}, "measured": ["Measured at an unlisted temperature: a = 4.080 Å (Pramana, Journal of Physics 22, 329, 1984; COD 1522422). The relaxed volume is 5.2% larger."], "notes_on_the_results": {"notes": ["Relaxed GdPd₃: space group Pm-3m, 4 atoms in the primitive cell, 17.86 Å³ per atom, 11.08 g/cm³", "Neighbours: Gd has 12 Pd at 2.93 Å [cuboctahedron]. Pd has 4 Gd at 2.93 Å and 8 Pd at 2.93 Å [cuboctahedron].", "Formation energy: −0.842 eV per atom, from hcp Gd (space group P6_3/mmc, antiferromagnetic in PBE, unlike the real metal) and fcc Pd (space group Fm-3m).", "Magnetism: undecided, since the lowest states are too close to rank with confidence. One has a net moment of 7.1 μB per formula unit, and the results here are for another, which is antiferromagnetic, with no net moment. Spins are opposed in all of the Gd–Gd pairs at 4.15 Å and in none at 5.87 Å. The spins form alternating (111) layers, 2.4 Å apart. The moments within atomic spheres, whose radii are about 0.4 of each atom's shortest bond and so grow with it, are Gd ±6.94 μB.", "This is the lowest state found from four collinear starts. On the structure relaxed from parallel spins, rougher runs with fewer k-points give the states these energies in meV per Gd, by the share of Gd–Gd pairs that are opposed: this order (all at 4.15 Å), −2.0; parallel, 0; 2/3 at 4.15 Å, +0.5; 1/3 at 4.15 Å, +1.4. With the full k-points, and relaxed only where that promised a gain, this state lies 2.2 meV per Gd below parallel spins. Relaxing this order promised next to no gain, so its structure is the one to which the parallel start relaxed.", "Band gap (PBE): none, so it is a metal. The density of states at the Fermi level, averaged over about 0.1 eV, is 0.35 per eV per atom."]}, "run_times": {"this_calculation": ["PBE single point, 7 runs (spin-polarised): from 3 s (4 atoms, 500 k-points, light settings) to 34 s (8 atoms, 12×12×12 k-mesh) on 4 vCPUs (AMD EPYC), summing to 63 s.", "PBE relaxation (4 atoms, 9×9×9 k-mesh, spin-polarised, 5 steps): 7 s on 4 vCPUs (AMD EPYC).", "PBE relaxation (4 atoms, 3,456 k-points, spin-polarised, 4 steps): 4 s on 16 vCPUs (AMD EPYC).", "PBE single point with band energies (8 atoms, 12×12×12 k-mesh, bands at 68 k-points, spin-polarised): 31 s on 4 vCPUs (AMD EPYC).", "Together these used 7.8 vCPU-minutes."]}}